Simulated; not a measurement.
{"formula": "AgSO3F", "space_group": "P2_1", "property": "effective masses", "method": {"name": "r²SCAN without spin–orbit coupling or phonons, as the bare bands' conductivity masses, averaged over each edge's carriers at 300 K", "program": "The DFT code and BoltzTraP2 26.3.1", "known_error": "We have no test on bands as narrow as its holes', whose masses depend strongly on the functional, and whose real carriers often hop as small polarons, while in our tests the electrons' masses of 12 semiconductors were 8% off HSE06's."}, "notes": ["A carrier's mass is the harmonic mean over directions.", "The distance to the next band is the least at one k-point, among the states within 0.1 eV of the edge.", "Coordinates of k are in the reciprocal axes of the conventional cell.", "The remaining notes are on the crystal's structure and ground state.", "r²SCAN puts Cu's and Ag's filled d levels too high, so such a compound's gap is typically 0.8 to 1.5 eV too narrow, and can close."], "caution": "Some of these results are doubtful; see the notes after them.", "structure": {"cell": {"a": 5.402, "b": 8.205, "c": 7.57, "beta": 94.94}, "sites": [["Ag", "2a", 0.2074, 0, 0.1942], ["Ag", "2a", 0.2076, 0.5253, 0.2227], ["S", "2a", 0.2742, 0.2844, 0.6511], ["S", "2a", 0.3231, 0.7619, 0.8228], ["O", "2a", 0.0593, 0.2676, 0.7523], ["O", "2a", 0.2156, 0.6151, 0.8896], ["O", "2a", 0.2201, 0.9144, 0.8791], ["O", "2a", 0.2632, 0.4164, 0.5261], ["O", "2a", 0.4067, 0.2599, 0.1705], ["O", "2a", 0.488, 0.7646, 0.2457], ["F", "2a", 0.2396, 0.7582, 0.6177], ["F", "2a", 0.2587, 0.1233, 0.5315]], "relaxed_in": "r²SCAN", "starting_structure": "a calculated one from the Materials Project"}, "values": {"electron_mass_mₑ": 0.54, "electron_masses_by_direction_mₑ": {"at 4° from a": 0.49, "along b": 0.53, "at 4° from the normal to the ab plane": 0.63}, "electron_density_of_states_mass_mₑ": 0.54, "effective_density_of_conduction_states_at_300_K_per_cm3": 9.9e+18, "conduction_bottom_at": "Γ", "distance_to_the_next_conduction_band_eV": 1.69, "hole_mass_mₑ": 5.0, "hole_masses_by_direction_mₑ": {"along b": 2.4, "along a": 6.5, "normal to the ab plane": 33}, "hole_density_of_states_mass_mₑ": 7.7, "effective_density_of_valence_states_at_300_K_per_cm3": 5.4e+20, "valence_top_at": "near k = (0.4, 0, 0.25)", "distance_to_the_next_valence_band_eV": 0.05}, "ground_state": {"method": "r²SCAN", "program": "dft", "energy_above_hull_meV_per_atom": 0, "magnetic_order": "none"}, "notes_on_the_results": {"notes": ["HSE06 puts the valence top at zone-boundary point k = (0.5, 0, 0), so the holes' masses may differ from these."]}, "run_times": {"this_property": ["r²SCAN single point with band energies, 5 runs (24 atoms, 36 k-points): from 23 s (bands at 58 k-points) to 72 s (bands at 294 k-points) on 16 vCPUs (AMD EPYC), summing to 4.2 min.", "r²SCAN single point with band energies (24 atoms, 36 k-points, bands at 1 k-point): 24 s on 4 vCPUs (AMD EPYC).", "BoltzTraP2, band interpolation and Boltzmann transport (24 atoms, 5 bands, 483 irreducible k-points): 5 s on 4 vCPUs (Intel Xeon).", "Together these used 69 vCPU-minutes."]}}